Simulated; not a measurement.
{"formula": "V3O4F2", "space_group": "P1", "property": "a calculation that gave no result", "of": {"calculation": "a fit to the energies of spin orders", "settings": {"transition": "Curie"}}, "method": {"name": "a fit to the energies of spin orders, for the crystal as relaxed in r²SCAN+U (U = 1 eV on V)", "program": "The DFT code for the ground state"}, "notes": ["The remaining notes are on the crystal's structure and ground state.", "In our tests on oxides, the gap in r²SCAN with a U missed measured ones by 0.5 eV on average, and was about as often too wide as too narrow.", "r²SCAN+U can choose the wrong magnetic order, or give one to a crystal that really has none."], "structure": {"cell": {"a": 4.604, "b": 5.517, "c": 7.555, "alpha": 85.79, "beta": 87.46, "gamma": 86.85}, "sites": [["V", "1a", 0, 0, 0], ["V", "1a", -0.0061, 0.3296, 0.6551], ["V", "1a", 0.5016, 0.8298, 0.6604], ["V", "1a", 0.5216, 0.1838, 0.3368], ["V", "1a", 0.5397, 0.5304, 0.0068], ["V", "1a", 0.9812, 0.652, 0.3252], ["O", "1a", 0.2998, 0.4853, 0.225], ["O", "1a", 0.3073, 0.8008, 0.8942], ["O", "1a", 0.3117, 0.1307, 0.5657], ["O", "1a", 0.7012, 0.5325, 0.7678], ["O", "1a", 0.6936, 0.2117, 0.0937], ["O", "1a", 0.7181, 0.8629, 0.4283], ["O", "1a", 0.803, 0.7093, 0.0989], ["O", "1a", 0.8101, 0.373, 0.4294], ["F", "1a", 0.1959, 0.3002, 0.8946], ["F", "1a", 0.2009, 0.6297, 0.557], ["F", "1a", 0.2019, 0.9722, 0.2338], ["F", "1a", 0.8071, 0.0285, 0.7631]], "relaxed_in": "r²SCAN+U (U = 1 eV on V)", "starting_structure": "a calculated one from the Materials Project"}, "ground_state": {"method": "r²SCAN+U", "program": "dft", "energy_above_hull_meV_per_atom": 27, "magnetic_order": "ferromagnetic"}, "notes_on_the_results": {"notes": ["The calculation in r²SCAN+U (U = 1 eV on V) gave no ordering temperature. The couplings were to be fitted to the energies of collinear orders. 13 runs were made, in cells of up to 18 atoms, of which 7 are left out, for moments that changed their sizes or directions. The k-meshes have 96 points. That leaves too few to fix the couplings, so there are no values. Spins that turn over or change size with their order don't follow a Heisenberg model.", "The remaining notes are on the crystal's structure and ground state.", "Another structure of this formula, one from the Materials Project in space group Pmn2_1, lies 26 meV per atom below the crystal."]}, "run_times": {"this_calculation": ["r²SCAN+U single point, 13 runs (18 atoms, 96 k-points, spin-polarised): 21 to 52 s each on 16 vCPUs (Intel Xeon), summing to 8.2 min."]}}